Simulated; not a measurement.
{"formula": "Ca2ZnGe2O7", "space_group": "P-42_1m", "property": "refractive index and optical absorption", "method": {"name": "r²SCAN by independent particles, moved to HSE06's gap, without excitons, local fields, phonons or spin–orbit coupling", "program": "dft", "known_error": "In our tests on 54 crystals with direct gaps over 1.2 eV, it missed the refractive index measured below the gap by 3% on average, while Abbe numbers were about a quarter too high, and absorption near the edge was often only half the measured."}, "notes": ["The remaining notes are on the crystal's structure and ground state.", "The gap in r²SCAN is typically 20 to 30% too narrow, by our tests."], "values": {"refractive_index_at_long_wavelengths": 1.74, "electronic_permittivity": 3.01, "refractive_index_at_589_nm": 1.76, "refractive_index_at_589_nm_by_polarisation": {"across c": 1.74, "along c": 1.79}, "birefringence_at_long_wavelengths": 0.05, "birefringence_at_589_nm": 0.052, "abbe_number": 46, "onset_of_direct_absorption_at_1_per_μm_eV": 4.94, "onset_above_band_gap_eV": 0.03, "onset_of_direct_absorption_at_10_per_μm_eV": 5.96, "direct_absorption_at_589_nm_per_μm": 0, "efficiency_of_an_ideal_solar_cell_0.5_μm_thick_by_direct_absorption_percent": 0.0}, "structure": {"cell": {"a": 7.958, "c": 5.156}, "sites": [["Ca", "4e", 0.1661, 0.6661, 0.4918], ["Zn", "2a", 0, 0, 0], ["Ge", "4e", 0.355, 0.855, 0.0568], ["O", "2c", 0, 0.5, 0.7983], ["O", "4e", 0.3604, 0.8604, 0.7234], ["O", "8f", 0.0863, 0.1732, 0.7747]], "relaxed_in": "r²SCAN", "starting_structure": "a measured one from the Crystallography Open Database"}, "ground_state": {"method": "r²SCAN", "program": "dft", "energy_above_hull_meV_per_atom": 29, "magnetic_order": "none"}, "notes_on_the_results": {"notes": ["Every transition is moved up by 1.23 eV, which makes the least direct gap 4.91 eV, as in HSE06. That is also its band gap.", "The transition across r²SCAN's least direct gap, at Γ, is allowed: its Kane energy 2|p|²/m is 2.7 eV, as a mean over polarisations (4.0 across c and 0.00 along c). That is summed over the 2 transitions within about 0.03 eV of the lowest.", "Some polarisation reaches 1 per μm at 4.93 eV, and at 5.18 eV all of them do, a spread of 0.25 eV. By axis, it is first reached at 4.93 eV across c and 5.18 eV along c.", "Up to 12 eV, the mean ε₂, smoothed, has peaks of 2.9 at 8.9 eV and 3.6 at 10.5 eV.", "The onsets share the error of HSE06's gap. In our tests on crystals other than halides to which it gave 4 to 6 eV, HSE06 missed 14 measured band gaps by 0.4 eV on average, nearly always too narrow, and 28 edges of absorption by as much, either way."]}, "run_times": {"this_property": ["HSE06 single point (24 atoms, 16 k-points): 63 s on 16 vCPUs (Intel Xeon).", "r²SCAN single point with independent-particle optics, 2 runs (24 atoms, 48 k-points): 24 s (1 k-point for the optics, 62 empty bands) and 4.4 min (91 empty bands) on 4 vCPUs (AMD EPYC).", "Together these used 36 vCPU-minutes."]}}